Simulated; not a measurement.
{"formula": "Y2Ag4Zn3", "space_group": "Fmmm", "property": "orbital make-up of the electronic states", "method": {"name": "r²SCAN, with Löwdin's projections of the states", "program": "our DFT code", "known_error": "In our tests on 61 crystals, our DFT code and VASP agreed within 0.05 eV on a centre and 1 point on a share nine times in ten, but another choice of orbitals often changes a share by 10 to 60% of itself, and typically moves a centre by 0.1 eV, or by 0.3 for an early metal's d and 0.7 for a metal's p."}, "notes": ["Our DFT code projects the states on free atoms' orbitals, made orthogonal by Löwdin's method, and our own script averages over energy, so counts and shares are approximate.", "A shell's centre is the mean energy of the middle 80% of its filled states, over all its element's atoms, and its marks are the means around their 10% and 90% points. Its count includes its share of the bonds, so a formally empty shell has one too.", "In our tests against measurement (in arXiv:1505.05245 and arXiv:2007.11150), r²SCAN put the d states of Zn and Cd 1.6 to 3.2 eV too high.", "Energies are from the Fermi level, and states are counted down to −12 eV, or −17 for Y 4d and Zn 3d. A shell may have gaps between its marks, so its centre is a mean and needn't be a level. Weight in a distant band can pull a mark far out, and the centre too.", "Densities of states are of both spins, and are converged to about 5%, except beside narrow peaks and in dips. Those at the Fermi level are averaged over about 0.1 eV, so beside a steep edge they take in its tail.", "The d shell of Y is wide enough to take in part of the neighbours' states, so its weight in the filled states and at the Fermi level can be too high."], "caution": "Some of these results are doubtful; see the notes after them.", "structure": {"cell": {"a": 5.214, "b": 9.2, "c": 13.926}, "sites": [["Y", "8i", 0, 0, 0.3697], ["Ag", "16m", 0, 0.1616, 0.1712], ["Zn", "4a", 0, 0, 0], ["Zn", "8e", 0.25, 0.25, 0]], "relaxed_in": "r²SCAN", "starting_structure": "a calculated one from the Alexandria database"}, "values": {"filled_shells": {"Y 4d": {"electrons_per_atom": 2.5, "centre_eV": -1.98, "lower_mark_eV": -6.0, "upper_mark_eV": -0.2}, "Ag 4d": {"electrons_per_atom": 9.8, "centre_eV": -5.09, "lower_mark_eV": -5.9, "upper_mark_eV": -4.1}, "Zn 3d": {"electrons_per_atom": 10.0, "centre_eV": -7.38, "lower_mark_eV": -7.8, "upper_mark_eV": -6.8}}, "states_at_the_fermi_level_per_eV_per_atom": 0.5, "mean_states_per_eV_per_atom_in_ranges_from_the_fermi_level": {"−1.5 to 0 eV": 0.44, "−0.3 to 0 eV": 0.55, "0 to 0.3 eV": 0.41, "0 to 1.5 eV": 0.32}, "shares_at_the_fermi_level_percent": {"Y 4d": 49, "Ag 4d": 4, "Zn 3d": 1, "the rest": 47}, "states_at_the_fermi_level_per_eV_per_atom_of_its_element": {"Y 4d": 1.09, "Ag 4d": 0.041, "Zn 3d": 0.01}}, "ground_state": {"method": "r²SCAN", "program": "our DFT code", "energy_above_hull_meV_per_atom": 0, "magnetic_order": "none"}, "notes_on_the_results": {"notes": ["Within 1.5 eV of the Fermi level the density of states, per eV and atom and averaged over about 0.1 eV, is highest (0.57) at −0.10 eV. It stays above half of that from −2.53 to +0.83 eV, which reaches beyond those 1.5 eV. Within 1.5 eV of the Fermi level it is lowest (0.25) at +1.00 eV.", "The rest of the states lies in shells that aren't named, such as most elements' outer s, or in no orbital, as between the atoms. At the Fermi level it is so large that the named shells are a poor description. Most metals' empty p shells aren't projected on, so their neighbours' counts and shares take in part of that weight."]}, "run_times": {"this_property": ["Our DFT code, r²SCAN single point with density of states (9 atoms, 8×8×8 k-mesh, 15×15×15 k-mesh for the density of states): 31 s on 16 vCPUs (AMD EPYC)."]}}